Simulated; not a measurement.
{"formula": "CrP3O9", "space_group": "Cc", "property": "surface energy and band edges", "of": {"face": "(1 1 -1)", "terminations": ["O (out of PO), with P at 0.39 Å, 2 O at 0.85 Å, O at 1.18 Å, half a plane of O at 1.33 Å and 2 O at 1.56 Å beneath it as cut", "half a plane of O, with O at 0.71 Å, PO at 0.87 Å, O at 1.06 Å, P (out of PO) at 1.36 Å and 2 O at 1.48 Å beneath it as cut"]}, "method": {"name": "r²SCAN+U (U = 1 eV on Cr) on a slab, with HSE06 for the band edges that are marked so", "program": "dft"}, "notes": ["The cut isn't flat, but goes round some atoms.", "The cut breaks 5.4 Cr–O (1.97 to 1.99 Å) and 2.7 P–O (1.58 Å) bonds per nm², for the two new faces together.", "The slab's two sides differ, so its energy and stress are their means, and any pair of numbers is in the order of the terminations.", "With a U, the d or f electrons at a face may have several states, and no other was sought.", "The slab is bare and stoichiometric. A learned potential (PET-OMat) chose its cut and starting positions, from which r²SCAN+U relaxed it, with its middle held.", "The remaining notes are on the crystal's structure and ground state.", "In our tests on oxides, the gap in r²SCAN with a U missed measured ones by 0.5 eV on average, and was about as often too wide as too narrow.", "r²SCAN+U can choose the wrong magnetic order, or give one to a crystal that really has none."], "caution": "Some of these results are doubtful; see the notes after them.", "structure": {"cell": {"a": 13.08, "b": 19.025, "c": 9.369, "beta": 126.97}, "sites": [["Cr", "4a", 0, 0.0794, 0], ["Cr", "4a", 0.0024, 0.4113, 0.0038], ["Cr", "4a", 0.4802, 0.2557, 0.9676], ["P", "4a", 0.1258, 0.1956, 0.3032], ["P", "4a", 0.128, 0.1362, 0.8104], ["P", "4a", 0.1434, 0.4735, 0.8365], ["P", "4a", 0.2245, 0.3537, 0.7101], ["P", "4a", 0.2514, 0.3149, 0.2553], ["P", "4a", 0.266, 0.9814, 0.2751], ["P", "4a", 0.3494, 0.1377, 0.6566], ["P", "4a", 0.3534, 0.1979, 0.1559], ["P", "4a", 0.3663, 0.4684, 0.6804], ["O", "4a", 0.0125, 0.2113, 0.299], ["O", "4a", 0.0252, 0.1098, 0.8206], ["O", "4a", 0.0451, 0.4658, 0.8678], ["O", "4a", 0.088, 0.1694, 0.6402], ["O", "4a", 0.0974, 0.1635, 0.1375], ["O", "4a", 0.1281, 0.3068, 0.5621], ["O", "4a", 0.1268, 0.4677, 0.2195], ["O", "4a", 0.1338, 0.3385, 0.0795], ["O", "4a", 0.1512, 0.4013, 0.7602], ["O", "4a", 0.1546, 0.0188, 0.1193], ["O", "4a", 0.2151, 0.2625, 0.3522], ["O", "4a", 0.2166, 0.1445, 0.4654], ["O", "4a", 0.2171, 0.1898, 0.9687], ["O", "4a", 0.2257, 0.0747, 0.8582], ["O", "4a", 0.2678, 0.4057, 0.6216], ["O", "4a", 0.2816, 0.4767, 0.0234], ["O", "4a", 0.3332, 0.0616, 0.7076], ["O", "4a", 0.3356, 0.2704, 0.2199], ["O", "4a", 0.3375, 0.3224, 0.8779], ["O", "4a", 0.3386, 0.3685, 0.3894], ["O", "4a", 0.3572, 0.1892, 0.7827], ["O", "4a", 0.3676, 0.0222, 0.435], ["O", "4a", 0.3749, 0.1412, 0.2804], ["O", "4a", 0.3999, 0.4976, 0.8514], ["O", "4a", 0.455, 0.2096, 0.1322], ["O", "4a", 0.4567, 0.1388, 0.6421], ["O", "4a", 0.4769, 0.4473, 0.6819]], "relaxed_in": "r²SCAN+U (U = 1 eV on Cr)", "starting_structure": "a measured one from the Crystallography Open Database", "slab": {"atoms": 234, "thickness_A": 25.0, "surface_cell": {"a": 10.56, "b": 11.54, "gamma": 113.5}}}, "values": {"mean_surface_energy_J_per_m2": null, "ionisation_energy_eV": null, "electron_affinity_eV": null}, "ground_state": {"method": "r²SCAN+U", "program": "dft", "energy_above_hull_meV_per_atom": 0, "magnetic_order": "ferromagnetic", "kind_of_order_is_decided_in_this_method": false}, "notes_on_the_results": {"notes": ["The slab, or the cell that it's set against, may not have kept the crystal's state of spins and orbitals, since the slab has under a quarter of that cell's gap. So its figures are unreliable, and none is given as a value.", "The remaining notes are on the crystal's structure and ground state.", "The magnetic order is undecided, since the lowest states are too close to rank with confidence.", "The gap depends on the order: in r²SCAN+U and on the same k-points, another state, with opposed spins and no net moment, has a gap that is 0.13 eV wider."], "on_the_method": {"known_error": "None applies, since it gives no value."}}, "run_times": {"this_property": ["The learned potential PET-OMat, first guess at the structure, which DFT may not use (78 atoms): 46 s on 4 vCPUs (AMD EPYC).", "The learned potential PET-OMat, screening and relaxations of candidate slabs, 8 runs: from 10 s (at most 96 atoms) to 18 min (at most 200 atoms, 10 faces) on 16 vCPUs, summing to 36 min.", "r²SCAN+U single point, 13 runs (spin-polarised): from 29 s (78 atoms, 12 k-points) to 29 min (234 atoms, 6 k-points, cell with vacuum) on 16 vCPUs, summing to 1.9 h.", "r²SCAN+U single point, 9 runs (spin-polarised): from 9.3 min (78 atoms, 252 k-points) to 58 min (234 atoms, 30 k-points, cell with vacuum) on 32 vCPUs, summing to 4.1 h.", "r²SCAN+U relaxation in a fixed cell, 6 runs (spin-polarised, cell with vacuum): from 4.0 min (156 atoms, 4 k-points, 11 steps) to 31 min (234 atoms, 6 k-points, 15 steps) on 16 vCPUs, summing to 79 min.", "r²SCAN+U relaxation in a fixed cell (234 atoms, 16 k-points, spin-polarised, cell with vacuum, 23 steps): 41 min on 32 vCPUs (AMD EPYC).", "r²SCAN+U single point with band energies (234 atoms, 36 k-points, bands at 14 k-points, spin-polarised, cell with vacuum): 59 min on 32 vCPUs (Intel Xeon).", "r²SCAN+U single point with band energies, 3 runs (spin-polarised): from 21 s (78 atoms, 6 k-points, bands at 1 k-point) to 13 min (234 atoms, 9 k-points, bands at 14 k-points, cell with vacuum) on 16 vCPUs (AMD EPYC), summing to 14 min.", "HSE06 single point with band energies (78 atoms, 6 k-points, bands at 1 k-point, spin-polarised): 1.8 min on 32 vCPUs (Intel Xeon).", "HSE06 single point (156 atoms, 4 k-points, spin-polarised, cell with vacuum): 13 min on 16 vCPUs (AMD EPYC).", "Together these used 254 vCPU-hours.", "These runs were for 5 cuts of its faces together."]}}